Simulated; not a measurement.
{"formula": "Na3Pm2BiSe6", "space_group": "C2/m", "property": "band gap", "method": {"name": "HSE06, without phonons or spin–orbit coupling, but for the values that name the coupling", "program": "Our DFT code (and our DFT code for the ground state's spin–orbit coupling)", "known_error": "In our tests on 56 compounds of Tl, Pb or Bi, HSE06 without spin–orbit coupling missed the measured gap by 0.5 eV on average, and was usually too wide."}, "notes": ["HSE06's band edges were sought on its k-mesh, at points where the ground state's bands lie at or near their edges, and where its own levels pointed to a narrower gap. So a place that symmetry doesn't fix is usually taken from those bands, and is only rough.", "Real 4f levels can lie within the gap, and absorb light below it.", "In our tests on 16 gaps under 4 eV, HSE06 with the coupling was 0.2 eV narrower than measured on average, and it can be 1 eV narrower in an ionic crystal.", "Coordinates of k are in the reciprocal axes of the conventional cell.", "The remaining notes are on the crystal's structure and ground state.", "Pm is calculated as trivalent, with its 4f electrons held in the core, so their moment and levels are left out. Its PAW file is pslibrary's, regenerated with an added f projector that was set by agreement with VASP."], "structure": {"cell": {"a": 7.292, "b": 12.629, "c": 7.31, "beta": 109.39}, "sites": [["Na", "2a", 0, 0, 0], ["Na", "4g", 0, 0.3365, 0], ["Pm", "4h", 0, 0.167, 0.5], ["Bi", "2d", 0, 0.5, 0.5], ["Se", "4i", 0.2459, 0, 0.739], ["Se", "8j", 0.2468, 0.3333, 0.7403]], "relaxed_in": "r²SCAN+rVV10", "starting_structure": "a calculated one from the Alexandria database"}, "values": {"band_gap_eV": 3.02, "gap_type": "indirect", "valence_top_at": "near k = (0.19, 0.28, 0.1)", "conduction_bottom_at": "zone-boundary point k = (0, 1, 0)", "least_direct_gap_eV": 3.28, "least_direct_gap_at": "near k = (0, 0.8, 0)", "band_gap_with_spin_orbit_eV": 2.62, "least_direct_gap_with_spin_orbit_eV": 2.71}, "ground_state": {"method": "r²SCAN+rVV10", "program": "Our DFT code, and our DFT code for spin–orbit coupling", "energy_above_hull_meV_per_atom": 1, "band_gap_eV": 2.62, "band_gap_with_spin_orbit_eV": 2.22, "magnetic_order_without_4f_moments": "none"}, "notes_on_the_results": {"notes": ["The gap with spin–orbit coupling is HSE06's, less the 0.40 eV that the coupling takes from the gap in r²SCAN+rVV10 on this structure. That is only an estimate. The least direct gap with it is estimated in the same way. HSE06 itself wasn't run with the coupling, which the build that ran it can't add with 4f electrons in the core.", "The remaining notes are on the crystal's structure and ground state.", "The earlier builds can't add it with PAW files that hold 4f electrons in the core. The two runs' gaps are 2.22 eV with the coupling and 2.62 eV without it, and the gap that is given adds that change to the ground state's own."]}, "run_times": {"this_property": ["Our DFT code, HSE06 single point with band energies (12 atoms, 36 k-points, bands at 6 k-points): 3.1 min on 16 vCPUs (Intel Xeon)."]}}